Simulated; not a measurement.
{"formula": "CdZnSe2", "space_group": "P-4m2", "property": "point defect", "of": {"defect": "Se vacancy"}, "method": {"name": "r²SCAN+rVV10 supercell at one k-point, searched from several starting structures in PBEsol, corrected for its size, and set against HSE06's band edges", "program": "VASP 6.6.1, with our DFT code for the band edges and the permittivity, and pydefect 0.10.1 for the correction", "known_error": "Seven anion vacancies' levels were 0.6 eV from measured ones on average; formation energies were 0.5 eV off for Schottky and Frenkel pairs, nearly all in halides, and a like calculation of neutral oxygen vacancies was 0.8 eV off."}, "notes": ["Charges from +2 to 0 were calculated, in a supercell of 48 atoms whose images lie 11.0 Å apart. There, at one mean-value k-point, away from Γ, VASP relaxed seven defect structures with PBEsol, and then, with r²SCAN+rVV10, the best at each charge that the defect held. A relaxation stops, often at its first step in the second functional, once it is predicted to gain under 4 meV more in the first or 8 meV in the second, and that gain is counted. One that runs out of steps may have up to 50 meV left. The size correction (after Kumagai and Oba) uses a static permittivity of 9.6 to 9.8 by axis.", "The remaining notes are on the crystal's structure and ground state.", "The gap in r²SCAN+rVV10 is typically 20 to 30% too narrow, by our tests."], "caution": "Some of these results are doubtful; see the notes after them.", "values": {"host_band_gap_eV": 1.84, "stable_charges": [2, 0], "further_charges_may_be_stable": true, "transition_levels": [{"charges": "+2/0", "above_valence_band_eV": 0.81, "below_conduction_band_eV": 1.03}], "formation_energy_with_fermi_level_at_valence_band_top_eV": {"+2": -0.13, "+1": 0.97, "0": 1.48}, "formation_energy_with_fermi_level_in_mid_gap_eV": 1.48, "growth_for_these_energies": {"favours_the_defect": "most", "chemical_potentials_from_elements_at_0_K_eV": {"Se": -1.45}, "in_equilibrium_with": ["the phases into which the crystal would decompose, in its place", "elemental Cd", "solid ZnSe from the Materials Project"]}, "opposite_growth": {"chemical_potentials_from_elements_at_0_K_eV": {"Se": 0.0}, "in_equilibrium_with": ["the phases into which the crystal would decompose, in its place", "elemental Se"], "adds_to_formation_energy_eV": 1.45}, "capture_of_a_carrier": {"charge_before": 1, "captures": "hole", "zero_phonon_line_eV": 1.11, "relaxation_energy_eV": 1.3, "mean_phonon_energy_meV": 9, "huang_rhys_factor": 152.1, "classical_barrier_to_nonradiative_capture_eV": 0.01, "emission_peak_if_radiative_eV": null, "emission_width_at_300_K_eV": null}}, "structure": {"cell": {"a": 4.125, "c": 5.939}, "sites": [["Cd", "1a", 0, 0, 0], ["Zn", "1c", 0.5, 0.5, 0.5], ["Se", "2g", 0, 0.5, 0.2739]], "relaxed_in": "r²SCAN+rVV10", "starting_structure": "a calculated one from the Materials Project"}, "ground_state": {"method": "r²SCAN+rVV10", "program": "our DFT code", "energy_above_hull_meV_per_atom": 14, "magnetic_order": "none"}, "notes_on_the_results": {"notes": ["Aligned by the mean electrostatic potential, HSE06's valence-band top lies 0.29 eV below r²SCAN+rVV10's, and its conduction-band bottom 0.26 eV above r²SCAN+rVV10's, whose gap is 1.29 eV with the supercell's settings. Unless it is said below, a deep level stays put while those edges move, so its depth changes by that edge's shift.", "The level (+2/0) takes more than one electron at once (negative U), and there the charge +1 lies 0.30 eV higher.", "At a charge of +2, its 2 nearest Zn (at first 2.46 Å away) move about 0.65 Å outwards, and its 2 nearest Cd (at first 2.63 Å away) move about 0.55 Å outwards. At a charge of 0, its 2 nearest Zn (at first 2.46 Å away) move about 0.5 Å outwards, and its 2 nearest Cd (at first 2.63 Å away) move about 0.75 Å inwards.", "These energies put the crystal 14 meV per atom above its competing phases of other formulas, which is within the functional's error, so it is taken as level with them, which narrows the chemical potentials' range or fixes them.", "At a charge of +1 the defect can capture a hole from the valence-band top, which frees 1.11 eV. The atoms then move, by 14.5 amu^½ Å in mass-weighted distance, and give 1.30 eV to phonons, which is more than that, so it gives off no light. Of that relaxation, 0.14 eV is the correction for the cell's size, mostly for the ions' polarisation beyond it. The motion and its forces are only those within the cell. By the forces that set off that motion, the phonons' mean energy is 9 meV, and so the Huang–Rhys factor is 152. The two states' parabolas cross 0.01 eV up, which is the classical barrier to capture without light. Any error in HSE06's gap passes into these energies. This capture is at the level (+2/+1), 1.11 eV above the valence-band top and 0.73 eV below the conduction-band bottom. That isn't among the levels above, since the state at a charge of +1 misses being stable by 0.30 eV where it comes nearest. In that state, with one unpaired electron and 43% of the atoms' spin on two Cd, its 2 nearest Zn (at first 2.46 Å away) move about 0.65 Å outwards, and its 2 nearest Cd (at first 2.63 Å away) move about 0.35 Å inwards. Stiff modes rule the phonons' mean energy, so the Huang–Rhys factor is a lower bound. In our tests in GaN, this method's emission peaks were 0.15 to 0.9 eV too low.", "No run was made at a negative charge, since the search stops where PBEsol shows no level of the defect's own for more electrons, so such a state isn't ruled out. Not every starting structure settled in the search for a distortion that traps an electron at a charge of +2, so a lower state at a charge of +1 may have been missed.", "With the Fermi level less than 0.07 eV above the valence-band top its energy is below zero, so it would form until it had pushed the Fermi level back.", "The remaining notes are on the crystal's structure and ground state.", "Another structure of this formula, one built by analogy in space group I-42d, lies 10 meV per atom below the crystal."]}, "run_times": {"this_property": ["Our DFT code, r²SCAN single point, 2 runs (4 atoms): 8 s (96 k-points) and 8 s (392 k-points) on 4 vCPUs (AMD EPYC).", "Our DFT code, r²SCAN single point with band energies, 3 runs (4 atoms): from 6 s (96 k-points, bands at 3 k-points) to 13 s (245 k-points, bands at 4 k-points) on 4 vCPUs, summing to 28 s.", "Our DFT code, HSE06 single point (4 atoms, 245 k-points): 20 s on 16 vCPUs (AMD EPYC).", "Our DFT code, r²SCAN DFPT Γ-point phonons, permittivity and Born charges with their ground state (4 atoms, 216 k-points, 1,000-point k-mesh for the density and further k-points of its own for the field's response): 3.3 min on 4 vCPUs (Intel Xeon).", "pydefect, finite-size charge corrections, 9 runs: 2 to 3 s each on 4 vCPUs, summing to 19 s.", "Its runs, timed or not, include those on the perfect crystal, and any on an element, but not those behind its hull of competing phases."]}}